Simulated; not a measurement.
{"formula": "NbWMo2", "space_group": "Fm-3m", "property": "orbital make-up of the electronic states", "method": {"name": "r²SCAN, with Löwdin's projections of the states", "program": "our DFT code", "known_error": "In our tests on 61 crystals, our DFT code and VASP agreed within 0.05 eV on a centre and 1 point on a share nine times in ten, but another choice of orbitals often changes a share by 10 to 60% of itself, and typically moves a centre by 0.1 eV, or by 0.3 for an early metal's d and 0.7 for a metal's p."}, "notes": ["Our DFT code projects the states on free atoms' orbitals, made orthogonal by Löwdin's method, and our own script averages over energy, so counts and shares are approximate.", "A shell's centre is the mean energy of the middle 80% of its filled states, over all its element's atoms, and its marks are the means around their 10% and 90% points. Its count includes its share of the bonds, so a formally empty shell has one too.", "Energies are from the Fermi level, and states are counted down to −17 eV. A shell may have gaps between its marks, so its centre is a mean and needn't be a level. Weight in a distant band can pull a mark far out, and the centre too.", "Densities of states are of both spins, and are converged to about 5%, except beside narrow peaks and in dips. Those at the Fermi level are averaged over about 0.1 eV, so beside a steep edge they take in its tail.", "The rest of the states lies in shells that aren't named, such as most elements' outer s, or in no orbital, as between the atoms. Most metals' empty p shells aren't projected on, so their neighbours' counts and shares take in part of that weight.", "These states are calculated without spin–orbit coupling, which would split W 5d."], "values": {"filled_shells": {"Nb 4d": {"electrons_per_atom": 4.2, "centre_eV": -2.47, "lower_mark_eV": -4.5, "upper_mark_eV": -0.8}, "W 5d": {"electrons_per_atom": 4.8, "centre_eV": -2.65, "lower_mark_eV": -4.3, "upper_mark_eV": -1.0}, "Mo 4d": {"electrons_per_atom": 5.2, "centre_eV": -2.48, "lower_mark_eV": -4.4, "upper_mark_eV": -0.8}}, "states_at_the_fermi_level_per_eV_per_atom": 0.49, "mean_states_per_eV_per_atom_in_ranges_from_the_fermi_level": {"−1.5 to 0 eV": 1.02, "−0.3 to 0 eV": 0.5, "0 to 0.3 eV": 0.42, "0 to 1.5 eV": 0.57}, "shares_at_the_fermi_level_percent": {"Mo 4d": 51, "W 5d": 18, "Nb 4d": 13, "the rest": 18}, "states_at_the_fermi_level_per_eV_per_atom_of_its_element": {"Nb 4d": 0.26, "W 5d": 0.36, "Mo 4d": 0.5}}, "structure": {"cell": {"a": 6.373}, "sites": [["Nb", "4a", 0, 0, 0], ["W", "4b", 0.5, 0.5, 0.5], ["Mo", "8c", 0.25, 0.25, 0.25]], "relaxed_in": "r²SCAN", "starting_structure": "a calculated one from the Open Quantum Materials Database"}, "ground_state": {"method": "r²SCAN", "program": "our DFT code", "energy_above_hull_meV_per_atom": 0, "magnetic_order": "none"}, "notes_on_the_results": {"notes": ["Within 1.5 eV of the Fermi level the density of states, per eV and atom and averaged over about 0.1 eV, is highest (1.80) at −1.30 eV. It stays above half of that from −2.98 to −0.73 eV, which reaches beyond those 1.5 eV. Within 1.5 eV of the Fermi level it is lowest (0.36) at +0.25 eV."]}, "run_times": {"this_property": ["Our DFT code, r²SCAN single point with density of states (4 atoms, 10×10×10 k-mesh, 18×18×18 k-mesh for the density of states): 12 s on 4 vCPUs (AMD EPYC)."]}}